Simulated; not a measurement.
{"formula": "CaCoIrB2", "space_group": "I-4m2", "property": "Bader charges", "method": {"name": "r²SCAN, with Bader's analysis of the density", "program": "our DFT code", "known_error": "In our tests on over 100 crystals, our DFT code's and VASP's mean charges of an element differed by 0.01 e in the median, and by about 0.3 e at most, in perchlorates, where our DFT code's match a calculation with all the electrons."}, "notes": ["A Bader charge is not an oxidation state: in a salt it's usually smaller, and in an alloy it also counts how the atoms share the space.", "Our own script averages the atoms' charges, and gives any maximum of the density on a bond between two like atoms of a non-metal or metalloid to those atoms.", "Electrons between the atoms, as in an electride, count as an atom's unless the density has a maximum there.", "The values leave out spin–orbit coupling.", "The remaining notes are on the crystal's structure and ground state.", "r²SCAN puts the magnetic metals Cr, Fe and Co too low in energy beside many of their compounds, so one that has been made can seem unstable, most of all where that element is among its competing phases."], "structure": {"cell": {"a": 3.73, "c": 9.879}, "sites": [["Ca", "2a", 0, 0, 0], ["Co", "2c", 0, 0.5, 0.25], ["Ir", "2d", 0, 0.5, 0.75], ["B", "4e", 0, 0, 0.3347]], "relaxed_in": "r²SCAN", "starting_structure": "a calculated one from the Alexandria database"}, "values": {"mean_charges_e": {"Ca": 1.44, "Co": 0.01, "Ir": -1.0, "B": -0.23}, "mean_basin_volumes_Å3": {"Ca": 13.1, "Co": 12.3, "Ir": 20.0, "B": 11.6}}, "ground_state": {"method": "r²SCAN", "program": "our DFT code", "energy_above_hull_meV_per_atom": 60, "magnetic_order": "none"}, "run_times": {"this_property": ["Our DFT code, r²SCAN single point with Bader charges (5 atoms, 1,600 k-points): 22 s on 4 vCPUs (AMD EPYC)."]}}